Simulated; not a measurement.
{"material": "amorphous SiO₂/largely crystalline HfO₂ with an oxide layer of 75% Ag and 25% B", "family": "dipole layers between amorphous silica and largely crystalline hafnia", "design": {"dopant": "B", "codopant": "Ag", "share": 75}, "added_cations_1e14_per_cm2": {"Ag": 5.44, "B": 1.81}, "method": "Learned potentials made this structure. NEP89 quenched the two films, and PET-MAD relaxed them, and then, with every mass set to 25 u, melted the middle of the stack at 5000 K, held it at 3200 K for 4.5 ps, cooled it to 1400 K in 9 ps and then to 100 K, and relaxed it. r²SCAN at 500 eV (PAW, Γ point, dipole correction) then relaxed it for up to 12 steps, towards 0.12 eV/Å. Atoms tagged 0 stayed where the potentials put them, and those tagged 2 moved as one body. The undoped stacks' and crystalline oxides' values were calculated beforehand in the DFT code, with the same PAW files. A threshold shift is the vacuum step of a blank, which is the same stack with a layer of HfO₂, less this stack's.", "check_against_measurements": "This method missed its check: for six elements, differences between mean shifts were 0.32 V off, where 0.25 was allowed and predicting no change gives 0.44. That supports a large change's direction, and not its size. The other quantities are unchecked. No measured shift was compared for Ag. No measured shift was compared for B.", "limits": "There is no silicon channel, gate metal or fixed charge, and the layer was put at the interface by hand. The potentials have no explicit long-range electrostatics. PET-MAD's energies favour large dipoles more than r²SCAN's do, so it probably exaggerates differences between layers. The slab's free faces can set its gap. The melt's height is fixed by an assumed volume for each oxide, which the added thickness mostly repeats.", "note": "This is one small glass. Its step scatters from glass to glass by 0.6 to 1.2 V, depending on the layer, so only the mean of many is a prediction. A state's shares are as the DFT code divides it among the atoms, and another division would give other shares.", "zero_of_the_shifts": "The blank only adds HfO₂ to HfO₂, which should shift nothing, yet its vacuum step lies 0.26 ± 0.05 V from that of the stack with no layer, for an unknown cause. So the zero of these shifts is unsure by about that much, and those from the blank were mostly more negative than the measured ones.", "threshold_shift_of_all_cells_V": {"mean": -0.777, "standard_error": 0.094, "cells": 124, "mean_from_the_stack_with_no_layer": -0.51}, "r2SCAN": {"vacuum_step_hafnia_less_silica_eV": 0.786, "slab_gap_eV": 1.559, "highest_filled_state_shares": {"O": 0.43, "Si": 0.0, "Hf": 0.04, "Ag": 0.53, "B": 0.0}, "lowest_empty_state_shares": {"O": 0.48, "Si": 0.07, "Hf": 0.01, "Ag": 0.43, "B": 0.01}, "threshold_shift_V": -2.209, "largest_force_left_eV_per_angstrom": 0.095, "dopants": {"Ag": {"effective_coordination_number": 2.81, "oxygen_bond_angstrom": 2.264, "share_of_its_oxygens_on_Si": 0.22, "share_of_its_oxygens_on_Hf": 0.83}, "B": {"effective_coordination_number": 2.98, "oxygen_bond_angstrom": 1.373, "share_of_its_oxygens_on_Si": 0.0, "share_of_its_oxygens_on_Hf": 0.83}}, "Si_O_Si_bridges": 47, "oxygens_on_one_Si": 2, "O_O_bonds": 0}, "structure_from_the_learned_potentials": {"cell_angstrom": [10.5, 10.5, 29.0], "elements": "O O Si O O O O O O Si Si O Si Si Si O O O Si O O O Si O O O Si Si O O Si O O O Si O Si O O Si O O O O O Si O Si O Si Si O O Si Si Si O O O O O Si O O O O Si Si O O O O Hf Hf O Hf O O Hf O Hf O O Hf Hf O Hf O Hf O O O O O O Hf O O O O O Hf O Hf O O Hf Hf O O Hf O O O O O O O O O Hf O O O O Hf O O Hf Hf Hf O O Hf O Hf Hf O O O O O Hf O O O O Ag Ag Ag O B Ag B Ag O Ag O", "tags": "10000100011111010100010000011110100100011101110110011100100100010010101011121212111122212122221111112211112121212221212212112212111122222222112211111111111111", "positions_angstrom": [[5.297, 4.591, 10.337], [2.27, 1.735, 8.568], [4.449, 5.534, 6.37], [8.019, 7.15, 5.377], [8.524, 3.012, 6.602], [9.914, 5.426, 10.551], [5.318, 6.712, 5.629], [0.569, 9.319, 8.817], [6.514, 10.289, 7.868], [2.884, 0.76, 9.688], [2.049, 7.977, 11.975], [5.716, 8.564, 9.798], [0.502, 3.005, 12.913], [1.966, 0.427, 12.467], [6.81, 8.898, 8.685], [8.095, 2.014, 13.072], [5.598, 1.404, 6.004], [8.323, 9.043, 9.33], [6.651, 0.181, 6.269], [6.735, 7.722, 7.575], [9.37, 0.597, 8.021], [3.537, 0.731, 12.836], [8.494, 4.187, 7.714], [1.124, 5.967, 8.493], [9.398, 8.479, 7.068], [2.342, 7.92, 7.346], [1.857, 1.486, 6.98], [9.518, 3.783, 10.363], [4.322, 1.052, 10.344], [2.058, 6.681, 12.974], [7.179, 2.916, 12.166], [7.057, 4.287, 8.415], [4.089, 5.066, 12.594], [2.818, 5.676, 6.276], [5.484, 4.293, 8.759], [1.811, 3.975, 13.15], [4.62, 2.615, 6.502], [8.17, 0.663, 5.833], [8.886, 5.684, 7.298], [5.154, 8.312, 11.271], [1.615, 9.346, 12.724], [5.802, 6.887, 11.774], [1.88, 10.378, 6.748], [3.548, 8.169, 11.361], [0.085, 3.045, 11.325], [0.911, 6.044, 10.091], [4.791, 5.529, 7.965], [2.508, 5.21, 12.399], [5.543, 9.745, 12.05], [1.972, 9.331, 7.981], [1.638, 6.504, 7.026], [8.034, 3.351, 10.831], [0.979, 1.46, 13.227], [5.473, 5.268, 11.805], [9.27, 1.555, 6.698], [6.573, 7.714, 5.955], [1.029, 7.529, 10.769], [0.367, 1.914, 6.421], [4.869, 4.063, 5.77], [5.842, 1.991, 12.04], [4.868, 2.918, 8.104], [9.285, 6.987, 6.416], [3.149, 9.836, 8.973], [6.617, 4.422, 12.607], [9.59, 3.572, 8.742], [6.321, 9.27, 5.483], [4.839, 0.765, 11.849], [9.541, 9.507, 8.324], [1.798, 0.677, 10.88], [3.066, 2.214, 6.182], [2.075, 5.168, 10.822], [0.346, 6.641, 6.024], [5.116, 4.471, 19.398], [8.538, 4.202, 19.517], [9.974, 0.384, 19.913], [3.248, 0.697, 22.086], [6.744, 0.458, 19.91], [8.497, 9.789, 21.607], [5.03, 9.613, 19.496], [6.746, 7.384, 23.62], [9.423, 9.178, 16.498], [10.299, 5.63, 19.955], [3.415, 0.469, 19.968], [8.725, 1.761, 14.984], [10.247, 5.945, 22.097], [3.243, 4.57, 23.57], [8.5, 3.28, 23.193], [4.999, 0.366, 17.905], [4.998, 8.532, 23.191], [7.494, 8.176, 16.329], [1.498, 7.061, 21.804], [4.996, 1.815, 21.8], [4.998, 7.063, 21.802], [3.245, 9.821, 23.554], [6.862, 5.72, 19.936], [8.375, 9.646, 19.52], [9.915, 3.544, 13.958], [6.862, 6.08, 15.814], [7.02, 1.959, 15.972], [1.215, 4.973, 17.737], [10.246, 7.383, 23.62], [3.247, 5.944, 22.097], [1.656, 2.282, 18.086], [6.729, 1.741, 18.06], [0.379, 10.215, 17.314], [1.684, 7.422, 18.728], [6.746, 5.947, 22.094], [1.47, 4.105, 19.515], [10.251, 2.13, 23.613], [10.301, 3.059, 19.724], [8.497, 8.534, 23.192], [7.905, 7.434, 14.054], [8.502, 4.539, 21.614], [1.501, 1.814, 21.795], [1.493, 9.786, 21.606], [5.008, 2.966, 17.825], [6.75, 9.826, 23.563], [8.297, 0.158, 17.741], [5.003, 9.787, 21.608], [10.252, 4.573, 23.571], [10.22, 1.52, 18.146], [3.247, 2.127, 23.62], [3.839, 8.081, 19.28], [10.271, 7.353, 16.169], [4.993, 4.537, 21.614], [4.997, 3.28, 23.195], [3.129, 5.862, 19.867], [6.748, 4.573, 23.565], [3.512, 1.769, 18.467], [6.948, 6.738, 17.949], [10.497, 6.552, 18.054], [10.214, 2.09, 16.172], [8.496, 7.064, 21.802], [10.249, 0.695, 22.087], [6.747, 2.133, 23.616], [1.498, 8.53, 23.191], [6.747, 0.698, 22.088], [3.25, 7.381, 23.623], [10.247, 9.824, 23.562], [8.499, 1.814, 21.8], [8.606, 5.519, 17.937], [6.695, 3.191, 19.624], [1.5, 3.279, 23.193], [1.498, 4.535, 21.612], [3.371, 3.308, 19.759], [6.653, 8.442, 19.097], [9.254, 8.178, 18.49], [6.746, 4.023, 15.725], [8.752, 6.379, 12.409], [1.147, 3.769, 15.93], [8.994, 10.313, 14.869], [7.424, 7.208, 15.309], [1.487, 9.653, 19.237], [2.892, 7.11, 19.264], [9.837, 5.6, 14.919], [8.522, 2.705, 18.096], [7.417, 9.601, 13.47], [5.266, 5.767, 17.926]]}, "structure_after_r2SCAN": {"cell_angstrom": [10.5, 10.5, 29.0], "elements": "O O Si O O O O O O Si Si O Si Si Si O O O Si O O O Si O O O Si Si O O Si O O O Si O Si O O Si O O O O O Si O Si O Si Si O O Si Si Si O O O O O Si O O O O Si Si O O O O Hf Hf O Hf O O Hf O Hf O O Hf Hf O Hf O Hf O O O O O O Hf O O O O O Hf O Hf O O Hf Hf O O Hf O O O O O O O O O Hf O O O O Hf O O Hf Hf Hf O O Hf O Hf Hf O O O O O Hf O O O O Ag Ag Ag O B Ag B Ag O Ag O", "tags": "10000100011111010100010000011110100100011101110110011100100100010010101011121212111122212122221111112211112121212221212212112212111122222222112211111111111111", "positions_angstrom": [[5.35, 4.584, 10.336], [2.27, 1.735, 8.568], [4.449, 5.534, 6.37], [8.019, 7.15, 5.377], [8.524, 3.012, 6.602], [10.034, 5.376, 10.581], [5.318, 6.712, 5.629], [0.569, 9.319, 8.817], [6.514, 10.289, 7.868], [2.922, 0.764, 9.691], [2.13, 7.942, 11.995], [5.713, 8.55, 9.777], [0.678, 2.993, 12.818], [2.053, 0.386, 12.474], [6.81, 8.898, 8.685], [8.162, 1.946, 13.182], [5.598, 1.404, 6.004], [8.323, 9.047, 9.317], [6.651, 0.181, 6.269], [6.735, 7.722, 7.575], [9.37, 0.597, 8.021], [3.62, 0.715, 12.819], [8.494, 4.187, 7.714], [1.124, 5.967, 8.493], [9.398, 8.479, 7.068], [2.342, 7.92, 7.346], [1.857, 1.486, 6.98], [9.612, 3.75, 10.37], [4.366, 1.059, 10.334], [2.109, 6.623, 12.961], [7.294, 2.86, 12.236], [7.057, 4.287, 8.415], [4.223, 5.12, 12.598], [2.818, 5.676, 6.276], [5.484, 4.293, 8.759], [2.026, 3.884, 13.028], [4.62, 2.615, 6.502], [8.17, 0.663, 5.833], [8.886, 5.684, 7.298], [5.242, 8.296, 11.292], [1.702, 9.311, 12.743], [5.946, 6.88, 11.738], [1.88, 10.378, 6.748], [3.639, 8.119, 11.407], [0.249, 2.99, 11.229], [0.999, 6.032, 10.107], [4.791, 5.529, 7.965], [2.649, 5.198, 12.358], [5.628, 9.739, 12.019], [1.972, 9.331, 7.981], [1.638, 6.504, 7.026], [8.164, 3.28, 10.892], [1.056, 1.437, 13.198], [5.608, 5.265, 11.802], [9.27, 1.555, 6.698], [6.573, 7.714, 5.955], [1.123, 7.523, 10.76], [0.367, 1.914, 6.421], [4.869, 4.063, 5.77], [5.944, 1.96, 12.02], [4.868, 2.918, 8.104], [9.285, 6.987, 6.416], [3.149, 9.836, 8.973], [6.731, 4.392, 12.598], [9.59, 3.572, 8.742], [6.321, 9.27, 5.483], [4.925, 0.745, 11.832], [9.541, 9.507, 8.324], [1.856, 0.635, 10.887], [3.066, 2.214, 6.182], [2.221, 5.186, 10.772], [0.346, 6.641, 6.024], [5.915, 4.443, 19.425], [9.36, 4.175, 19.54], [10.797, 0.375, 19.867], [4.075, 0.677, 22.101], [7.557, 0.437, 19.938], [9.325, 9.769, 21.622], [5.835, 9.589, 19.525], [7.574, 7.364, 23.635], [10.118, 9.178, 16.489], [11.126, 5.619, 19.951], [4.222, 0.457, 19.981], [9.282, 1.737, 14.946], [11.075, 5.925, 22.112], [4.071, 4.551, 23.586], [9.328, 3.26, 23.208], [5.799, 0.344, 17.938], [5.826, 8.512, 23.206], [8.144, 8.214, 16.37], [2.326, 7.041, 21.82], [5.824, 1.796, 21.815], [5.826, 7.043, 21.817], [4.073, 9.801, 23.569], [7.693, 5.703, 19.945], [9.191, 9.636, 19.55], [10.077, 3.558, 13.82], [7.731, 6.049, 15.869], [7.696, 1.924, 16.067], [2.032, 4.992, 17.728], [11.074, 7.363, 23.635], [4.075, 5.924, 22.112], [2.458, 2.232, 17.983], [7.515, 1.712, 18.152], [1.121, 10.211, 17.209], [2.485, 7.42, 18.739], [7.574, 5.927, 22.109], [2.278, 4.131, 19.529], [11.079, 2.111, 23.628], [11.14, 3.045, 19.681], [9.325, 8.515, 23.207], [8.142, 7.565, 14.019], [9.33, 4.519, 21.629], [2.329, 1.795, 21.81], [2.321, 9.767, 21.622], [5.811, 2.953, 17.871], [7.577, 9.807, 23.578], [9.07, 0.132, 17.764], [5.83, 9.768, 21.623], [11.08, 4.553, 23.586], [11.004, 1.506, 18.095], [4.075, 2.107, 23.635], [4.659, 8.058, 19.263], [10.938, 7.325, 16.151], [5.821, 4.517, 21.629], [5.824, 3.26, 23.21], [3.94, 5.851, 19.864], [7.576, 4.554, 23.58], [4.295, 1.746, 18.474], [7.77, 6.726, 18.02], [11.299, 6.562, 18.049], [10.81, 2.119, 16.083], [9.324, 7.044, 21.818], [11.077, 0.676, 22.102], [7.575, 2.114, 23.631], [2.325, 8.511, 23.206], [7.575, 0.678, 22.103], [4.078, 7.361, 23.638], [11.074, 9.805, 23.577], [9.326, 1.795, 21.815], [9.43, 5.49, 17.955], [7.5, 3.18, 19.682], [2.328, 3.26, 23.208], [2.325, 4.516, 21.627], [4.148, 3.283, 19.76], [7.465, 8.426, 19.157], [10.029, 8.162, 18.488], [7.379, 4.009, 15.879], [9.003, 6.206, 12.644], [1.76, 3.735, 15.994], [9.617, 10.296, 14.863], [7.996, 7.278, 15.342], [2.332, 9.689, 19.163], [3.7, 7.1, 19.264], [10.231, 5.462, 15.129], [9.302, 2.68, 18.133], [7.787, 9.752, 13.63], [6.101, 5.734, 17.941]]}, "run_times": ["melt and quench of 2 cells with the learned potential PET-MAD, 64 runs (158 atoms): 3,214 to 6,331 s each on 4 vCPUs (AMD EPYC, Intel Xeon).", "r²SCAN relaxation, 126 runs (158 atoms): 135 to 856 s each on 16 vCPUs (AMD EPYC, Intel Xeon).", "HSE06 single point, 4 runs (158 atoms): 378 to 540 s each on 16 vCPUs (AMD EPYC)."]}